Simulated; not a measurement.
{"formula": "BiTaF8", "space_group": "P2_1/m", "property": "Seebeck coefficient against doping and temperature", "of": {"carriers": "electrons"}, "method": {"name": "Boltzmann equation at a constant relaxation time, on r²SCAN's bands with spin–orbit coupling and without rVV10", "program": "The DFT code and BoltzTraP2 26.3.1", "known_error": "In our only tests with gaps over 1 eV in r²SCAN, on three oxides and TiCoSb, whose gaps reach 2.2 eV, it fell short of all 14 measured coefficients, typically by a third."}, "notes": ["BoltzTraP2 interpolated the bands from 177 k-points that symmetry leaves distinct, and misses further points near the edges by about 1 meV.", "Each mass is that of one parabolic band with as many electrons and the same conductivity or Seebeck coefficient.", "The values without an axis are for grains of all orientations side by side. In so low a symmetry the axes are the conductivity's principal ones, which are found anew at each doping and temperature.", "While one sign of carrier conducts, the coefficient depends on how the relaxation time changes with energy, and not on its length. The second set of values has scattering in proportion to the density of states, which in doped crystals missed measurements by more, nearly always falling short, and sometimes had the wrong sign.", "The highest power factor is sought among the dopings of 10¹⁷ to 10²¹ per cm³ that give the coefficient the carriers' own sign, and leave the Fermi level within 0.5 eV of the gap.", "Doping only moves the Fermi level in the static crystal's bands, which is crude at 10²¹ per cm³. Phonon drag and polarons are left out, and whether the crystal can be so doped or so heated isn't calculated.", "The remaining notes are on the crystal's structure and ground state.", "Without spin–orbit coupling, the gap in r²SCAN+rVV10 of a compound of Pb, Bi or Po can be far wider than the real one, as it is in PbTe and Bi₂Te₃.", "With spin–orbit coupling a gap in r²SCAN+rVV10 is usually too narrow, so it needn't be nearer the real one than the gap without."], "structure": {"cell": {"a": 6.305, "b": 6.737, "c": 7.089, "beta": 104.58}, "sites": [["Bi", "2e", 0.0712, 0.25, 0.4247], ["Ta", "2e", 0.6896, 0.25, 0.8152], ["F", "2e", 0.4525, 0.25, 0.9244], ["F", "2e", 0.5016, 0.25, 0.5605], ["F", "2e", 0.8842, 0.25, 0.0727], ["F", "2e", 0.9575, 0.25, 0.7157], ["F", "4f", 0.196, 0.5338, 0.6097], ["F", "4f", 0.2777, 0.029, 0.2019]], "relaxed_in": "r²SCAN+rVV10", "starting_structure": "a guess, made by putting other elements into another crystal's structure, and relaxing or resizing it with learned potentials"}, "values": {"net_doping_per_cm3": [1e+18, 1e+19, 1e+20, 1e+21], "seebeck_coefficient_microvolt_per_K": {"300 K": [-665, -467, -272, -96], "600 K": [-735, -537, -339, -144], "900 K": [-768, -570, -372, -174]}, "seebeck_coefficient_with_scattering_by_density_of_states_microvolt_per_K": {"300 K": [-605, -407, -214, -54], "600 K": [-692, -493, -296, -110], "900 K": [-735, -537, -339, -144]}, "seebeck_coefficient_by_axis_microvolt_per_K": {"best conducting": {"300 K": [-669, -471, -276, -102], "600 K": [-739, -541, -343, -147], "900 K": [-770, -572, -373, -174]}, "second": {"300 K": [-663, -465, -270, -91], "600 K": [-737, -539, -341, -152], "900 K": [-778, -580, -382, -187]}, "third": {"300 K": [-660, -462, -267, -92], "600 K": [-726, -528, -330, -132], "900 K": [-755, -556, -358, -156]}}, "conductivity_over_relaxation_time_1e18_per_ohm_m_s": {"300 K": [0.0091, 0.091, 0.88, 7.0], "600 K": [0.0062, 0.062, 0.61, 5.1], "900 K": [0.0044, 0.044, 0.44, 3.8]}, "conductivity_over_relaxation_time_by_axis_1e18_per_ohm_m_s": {"best conducting": {"300 K": [0.013, 0.13, 1.2, 10], "600 K": [0.0089, 0.089, 0.87, 7.5], "900 K": [0.0064, 0.064, 0.63, 5.6]}, "second": {"300 K": [0.0073, 0.073, 0.71, 5.6], "600 K": [0.0049, 0.049, 0.48, 4.0], "900 K": [0.0036, 0.036, 0.35, 3.1]}, "third": {"300 K": [0.0073, 0.073, 0.71, 5.3], "600 K": [0.0048, 0.048, 0.47, 3.8], "900 K": [0.0032, 0.032, 0.32, 2.7]}}, "fermi_level_above_the_conduction_band_bottom_eV": {"300 K": [-0.14, -0.08, -0.02, 0.07], "600 K": [-0.34, -0.22, -0.1, 0.04], "900 K": [-0.56, -0.38, -0.2, -0.01]}, "conductivity_mass_in_electron_masses": {"300 K": [3.1, 3.1, 3.2, 4.0], "600 K": [4.6, 4.6, 4.6, 5.5], "900 K": [6.4, 6.4, 6.5, 7.4]}, "seebeck_mass_in_electron_masses": {"300 K": [3.8, 3.8, 3.8, 3.4], "600 K": [3.3, 3.3, 3.2, 2.9], "900 K": [2.8, 2.8, 2.8, 2.5]}, "highest_power_factor_over_relaxation_time_1e10_W_per_m_K2_s": {"300 K": 8.5, "600 K": 12, "900 K": 12}, "doping_at_that_power_factor_per_cm3": {"300 K": 4e+20, "600 K": 6e+20, "900 K": 8e+20}, "seebeck_coefficient_at_that_power_factor_microvolt_per_K": {"300 K": -168, "600 K": -189, "900 K": -193}, "gap_of_these_bands_eV": 4.78}, "ground_state": {"method": "r²SCAN+rVV10", "program": "dft", "energy_above_hull_meV_per_atom": 10, "magnetic_order": "none"}, "notes_on_the_results": {"notes": ["The bands have a gap of 4.78 eV, against a gap of 5.16 eV without spin–orbit coupling.", "Within 0.3 eV of their bottom, the conduction bands have minima at a point near k = (0.32, 0, −0.13) (2 valleys), at Γ (one valley, 0.21 eV higher) and at the zone-boundary point k = (0.5, 0, 0) (one valley, 0.24 eV higher). Here k is in the reciprocal axes of the conventional cell. Valleys with a barrier of under 15 meV between them count as one."]}, "run_times": {"this_property": ["r²SCAN single point (20 atoms, 36 k-points): 11 s on 4 vCPUs (AMD EPYC).", "r²SCAN single point (20 atoms, 126 k-points): 10 s on 16 vCPUs (AMD EPYC).", "r²SCAN single point with band energies (20 atoms, 36 k-points, bands at 100 k-points): 10 s on 16 vCPUs (AMD EPYC).", "r²SCAN single point with band energies, 2 runs (20 atoms, 36 k-points): 15 s (bands at 11 k-points) and 16 s (bands at 22 k-points) on 4 vCPUs (AMD EPYC).", "r²SCAN+SOC single point with band energies, 2 runs (20 atoms, 36 k-points): 32 s (bands at 44 k-points) and 2.1 min (bands at 169 k-points) on 16 vCPUs (Intel Xeon).", "BoltzTraP2, band interpolation and Boltzmann transport (20 atoms, 12 bands, 177 irreducible k-points): 3 s on 4 vCPUs (AMD EPYC).", "BoltzTraP2, band interpolation and search for valleys (20 atoms, 12 bands, 177 irreducible k-points): 2 s on 4 vCPUs (AMD EPYC).", "Together these used 51 vCPU-minutes."]}}